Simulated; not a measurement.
{"material": "amorphous SiO₂/largely crystalline HfO₂ with an oxide layer of 50% Ce and 50% Po", "family": "dipole layers between amorphous silica and largely crystalline hafnia", "design": {"dopant": "Ce", "codopant": "Po", "share": 50}, "added_cations_1e14_per_cm2": {"Ce": 3.63, "Po": 3.63}, "method": "Learned potentials made this structure. NEP89 quenched the two films, and PET-MAD relaxed them, and then, with every mass set to 25 u, melted the middle of the stack at 5000 K, held it at 3200 K for 4.5 ps, cooled it to 1400 K in 9 ps and then to 100 K, and relaxed it. r²SCAN at 500 eV (PAW, Γ point, dipole correction) then relaxed it for up to 12 steps, towards 0.12 eV/Å. Atoms tagged 0 stayed where the potentials put them, and those tagged 2 moved as one body. The undoped stacks' and crystalline oxides' values were calculated beforehand in the DFT code, with the same PAW files. A threshold shift is the vacuum step of a blank, which is the same stack with a layer of HfO₂, less this stack's.", "check_against_measurements": "This method missed its check: for six elements, differences between mean shifts were 0.32 V off, where 0.25 was allowed and predicting no change gives 0.44. That supports a large change's direction, and not its size. The other quantities are unchecked. No measured shift was compared for Ce. No measured shift was compared for Po.", "limits": "There is no silicon channel, gate metal or fixed charge, and the layer was put at the interface by hand. The potentials have no explicit long-range electrostatics. PET-MAD's energies favour large dipoles more than r²SCAN's do, so it probably exaggerates differences between layers. The slab's free faces can set its gap. The melt's height is fixed by an assumed volume for each oxide, which the added thickness mostly repeats.", "note": "This is one small glass. Its step scatters from glass to glass by 0.6 to 1.2 V, depending on the layer, so only the mean of many is a prediction. A state's shares are as the DFT code divides it among the atoms, and another division would give other shares.", "zero_of_the_shifts": "The blank only adds HfO₂ to HfO₂, which should shift nothing, yet its vacuum step lies 0.26 ± 0.05 V from that of the stack with no layer, for an unknown cause. So the zero of these shifts is unsure by about that much, and those from the blank were mostly more negative than the measured ones.", "threshold_shift_of_all_cells_V": {"mean": -0.741, "standard_error": 0.06, "cells": 122, "mean_from_the_stack_with_no_layer": -0.474}, "r2SCAN": {"vacuum_step_hafnia_less_silica_eV": -0.55, "slab_gap_eV": 1.675, "highest_filled_state_shares": {"Si": 0.0, "O": 0.94, "Hf": 0.04, "Po": 0.0, "Ce": 0.02}, "lowest_empty_state_shares": {"Si": 0.0, "O": 0.03, "Hf": 0.0, "Po": 0.0, "Ce": 0.96}, "threshold_shift_V": -0.411, "largest_force_left_eV_per_angstrom": 0.158, "dopants": {"Ce": {"effective_coordination_number": 5.37, "oxygen_bond_angstrom": 2.247, "share_of_its_oxygens_on_Si": 0.3, "share_of_its_oxygens_on_Hf": 0.4}, "Po": {"effective_coordination_number": 3.8, "oxygen_bond_angstrom": 2.072, "share_of_its_oxygens_on_Si": 0.21, "share_of_its_oxygens_on_Hf": 0.36}}, "Si_O_Si_bridges": 43, "oxygens_on_one_Si": 10, "O_O_bonds": 0}, "structure_from_the_learned_potentials": {"cell_angstrom": [10.5, 10.5, 29.0], "elements": "Si O Si O O Si Si O Si O O O O Si O Si O O O O Si O Si O O Si Si Si O O O O Si O O Si O O O Si O O O Si O Si O O O O O O O Si Si O O O O O O O Si Si Si O Si O O Si O O Hf Hf Hf Hf Hf O O O Hf Hf O Hf Hf O O O O O O Hf O O O O O O Hf Hf O Hf O O O O O O Hf O O O Hf O Hf O Hf Hf O O O O O Hf O Hf O O O O O Hf Hf O Hf Hf O O O O O O O O Po O O O Ce O Po O Po O O O O O O O O O Ce Ce Ce O O Po", "tags": "111100101001000000000101111000010101001010100010101100110001111111110011222122222111221121121212111112121112121222121121221212121221122121112122111111111111111111111111", "positions_angstrom": [[7.202, 4.772, 8.843], [2.355, 1.922, 11.568], [0.896, 2.034, 10.765], [8.205, 2.858, 16.186], [0.617, 8.298, 5.496], [5.634, 7.336, 8.177], [5.447, 4.061, 11.15], [6.863, 6.361, 8.627], [7.143, 1.899, 16.977], [8.092, 10.269, 7.573], [0.619, 5.64, 5.632], [4.89, 8.138, 9.439], [3.835, 1.949, 5.006], [0.667, 4.243, 6.462], [4.625, 6.351, 7.351], [8.202, 0.136, 5.978], [4.425, 3.103, 7.248], [7.179, 9.641, 5.166], [0.771, 4.534, 8.061], [8.822, 2.155, 8.207], [4.677, 1.736, 8.086], [5.969, 4.033, 9.621], [8.435, 2.931, 6.84], [2.395, 9.248, 9.517], [9.337, 8.401, 14.889], [2.92, 6.055, 11.318], [3.804, 1.456, 10.947], [1.352, 7.004, 6.092], [7.817, 1.752, 5.855], [5.42, 7.312, 5.005], [9.778, 3.491, 6.14], [1.147, 1.168, 9.407], [3.579, 0.453, 5.649], [8.959, 9.735, 12.492], [2.006, 3.444, 6.03], [3.72, 8.846, 10.357], [9.753, 10.49, 5.498], [1.272, 7.04, 7.726], [3.349, 7.682, 11.472], [5.799, 8.831, 5.571], [4.131, 10.326, 11.09], [2.869, 7.014, 5.544], [10.327, 9.566, 10.156], [7.788, 0.97, 8.621], [6.238, 1.427, 8.41], [0.658, 9.84, 5.994], [8.475, 4.507, 9.785], [2.009, 0.063, 5.439], [10.43, 6.081, 9.999], [0.725, 9.852, 7.603], [8.104, 0.477, 10.158], [1.37, 5.929, 18.551], [3.978, 0.544, 7.227], [3.627, 3.347, 5.852], [9.787, 4.75, 10.723], [2.972, 4.577, 16.341], [5.976, 8.555, 7.164], [4.214, 4.76, 5.253], [7.401, 4.099, 7.363], [2.08, 5.469, 12.542], [7.31, 2.689, 13.69], [3.802, 1.86, 9.41], [8.928, 9.788, 14.167], [1.097, 5.91, 8.887], [9.363, 10.485, 11.116], [4.295, 5.178, 11.28], [1.028, 10.056, 9.158], [0.41, 3.543, 10.553], [4.566, 9.791, 5.088], [4.319, 6.324, 5.748], [10.231, 1.279, 11.599], [2.442, 5.894, 9.772], [6.84, 4.371, 22.464], [9.427, 2.617, 23.562], [4.177, 9.62, 23.555], [8.021, 4.369, 18.759], [9.429, 9.617, 23.559], [8.28, 0.871, 23.988], [5.431, 6.118, 21.979], [2.709, 6.12, 22.174], [1.593, 4.37, 22.466], [2.454, 7.663, 18.422], [3.969, 6.149, 18.042], [0.069, 2.757, 19.913], [9.426, 6.116, 23.561], [5.471, 4.373, 23.938], [6.508, 8.039, 20.29], [1.529, 4.124, 20.341], [0.22, 7.872, 23.928], [5.439, 7.258, 15.676], [9.165, 0.292, 19.873], [1.593, 7.871, 22.458], [3.942, 1.007, 20.09], [8.279, 4.37, 23.99], [1.273, 1.007, 20.296], [0.22, 4.366, 23.936], [9.862, 0.447, 14.813], [6.561, 2.805, 18.212], [2.676, 4.356, 18.571], [2.518, 1.108, 18.497], [0.413, 8.176, 17.845], [6.842, 7.865, 22.46], [5.592, 9.597, 18.291], [2.706, 2.622, 22.178], [6.483, 0.639, 20.282], [3.936, 7.668, 19.96], [6.461, 5.702, 18.153], [0.182, 2.612, 21.98], [5.241, 2.584, 19.819], [7.961, 6.116, 22.168], [4.398, 5.371, 14.17], [5.427, 2.628, 21.979], [6.843, 0.87, 22.46], [2.706, 9.621, 22.167], [7.693, 9.604, 19.275], [5.469, 0.872, 23.927], [4.654, 9.599, 20.049], [0.27, 9.653, 19.681], [8.28, 7.863, 23.988], [5.891, 1.437, 16.007], [7.956, 2.622, 22.173], [3.03, 7.874, 23.985], [9.227, 8.218, 19.887], [4.177, 2.622, 23.564], [1.289, 7.854, 20.325], [1.591, 0.87, 22.46], [0.502, 0.336, 17.94], [3.03, 0.869, 23.986], [4.491, 9.883, 14.758], [0.179, 9.621, 21.974], [5.471, 7.871, 23.931], [5.349, 6.176, 19.806], [9.487, 7.368, 16.658], [3.029, 4.374, 23.995], [4.178, 6.121, 23.564], [10.284, 6.426, 19.815], [5.429, 9.616, 21.972], [2.698, 9.632, 18.969], [7.791, 0.487, 17.439], [6.702, 4.352, 20.343], [0.186, 6.116, 21.981], [3.967, 2.574, 14.174], [0.22, 0.865, 23.934], [7.953, 9.618, 22.178], [5.936, 6.351, 13.359], [2.917, 8.295, 16.539], [7.148, 5.572, 14.71], [7.897, 8.412, 17.418], [2.434, 4.002, 14.282], [2.556, 0.813, 16.422], [5.76, 1.482, 13.92], [9.104, 5.986, 18.171], [5.085, 5.362, 16.408], [9.231, 2.755, 18.441], [7.328, 10.034, 14.483], [9.443, 4.875, 12.275], [9.423, 4.546, 20.229], [0.512, 3.167, 14.902], [6.537, 4.705, 12.163], [9.729, 5.692, 15.522], [4.204, 4.443, 19.97], [4.963, 2.497, 11.554], [6.242, 9.292, 16.278], [8.917, 4.243, 14.304], [10.256, 1.722, 16.553], [1.303, 2.812, 18.182], [3.867, 2.643, 18.267], [2.57, 9.731, 15.221]]}, "structure_after_r2SCAN": {"cell_angstrom": [10.5, 10.5, 29.0], "elements": "Si O Si O O Si Si O Si O O O O Si O Si O O O O Si O Si O O Si Si Si O O O O Si O O Si O O O Si O O O Si O Si O O O O O O O Si Si O O O O O O O Si Si Si O Si O O Si O O Hf Hf Hf Hf Hf O O O Hf Hf O Hf Hf O O O O O O Hf O O O O O O Hf Hf O Hf O O O O O O Hf O O O Hf O Hf O Hf Hf O O O O O Hf O Hf O O O O O Hf Hf O Hf Hf O O O O O O O O Po O O O Ce O Po O Po O O O O O O O O O Ce Ce Ce O O Po", "tags": "111100101001000000000101111000010101001010100010101100110001111111110011222122222111221121121212111112121112121222121121221212121221122121112122111111111111111111111111", "positions_angstrom": [[7.181, 4.767, 8.834], [2.362, 1.914, 11.562], [0.892, 2.018, 10.769], [8.406, 2.661, 15.911], [0.617, 8.298, 5.496], [5.634, 7.336, 8.177], [5.406, 4.045, 11.103], [6.863, 6.361, 8.627], [7.337, 1.765, 16.759], [8.092, 10.269, 7.573], [0.619, 5.64, 5.632], [4.913, 8.142, 9.437], [3.835, 1.949, 5.006], [0.667, 4.243, 6.462], [4.625, 6.351, 7.351], [8.202, 0.136, 5.978], [4.425, 3.103, 7.248], [7.179, 9.641, 5.166], [0.771, 4.534, 8.061], [8.822, 2.155, 8.207], [4.677, 1.736, 8.086], [5.923, 4.041, 9.568], [8.435, 2.931, 6.84], [2.421, 9.25, 9.515], [8.813, 8.216, 14.76], [2.91, 6.07, 11.318], [3.809, 1.443, 10.925], [1.352, 7.004, 6.092], [7.817, 1.752, 5.855], [5.42, 7.312, 5.005], [9.778, 3.491, 6.14], [1.153, 1.169, 9.403], [3.579, 0.453, 5.649], [8.989, 9.558, 12.348], [2.006, 3.444, 6.03], [3.741, 8.839, 10.36], [9.753, 10.49, 5.498], [1.272, 7.04, 7.726], [3.408, 7.676, 11.476], [5.799, 8.831, 5.571], [4.146, 10.32, 11.086], [2.869, 7.014, 5.544], [10.348, 9.534, 10.088], [7.788, 0.97, 8.621], [6.238, 1.427, 8.41], [0.658, 9.84, 5.994], [8.46, 4.472, 9.748], [2.009, 0.063, 5.439], [10.396, 6.081, 9.945], [0.725, 9.852, 7.603], [8.112, 0.458, 10.141], [1.528, 5.788, 18.339], [3.978, 0.544, 7.227], [3.627, 3.347, 5.852], [9.762, 4.761, 10.679], [3.014, 4.442, 16.16], [5.976, 8.555, 7.164], [4.214, 4.76, 5.253], [7.401, 4.099, 7.363], [2.006, 5.556, 12.523], [7.52, 2.57, 13.372], [3.772, 1.835, 9.387], [8.938, 9.657, 14.003], [1.092, 5.916, 8.877], [9.382, 10.427, 11.054], [4.168, 5.041, 11.257], [1.061, 10.057, 9.144], [0.378, 3.527, 10.588], [4.566, 9.791, 5.088], [4.319, 6.324, 5.748], [10.248, 1.209, 11.586], [2.422, 5.957, 9.768], [7.019, 4.222, 22.212], [9.607, 2.468, 23.311], [4.356, 9.471, 23.304], [8.214, 4.218, 18.554], [9.609, 9.468, 23.308], [8.46, 0.722, 23.736], [5.61, 5.969, 21.728], [2.888, 5.971, 21.923], [1.773, 4.222, 22.215], [2.629, 7.504, 18.156], [4.124, 5.991, 17.822], [0.235, 2.557, 19.662], [9.606, 5.967, 23.31], [5.65, 4.224, 23.687], [6.682, 7.888, 20.046], [1.684, 3.952, 20.09], [0.4, 7.724, 23.677], [5.81, 7.108, 15.576], [9.384, 0.181, 19.63], [1.773, 7.722, 22.207], [4.133, 0.858, 19.823], [8.458, 4.222, 23.739], [1.484, 0.85, 20.045], [0.399, 4.217, 23.685], [10.143, 0.012, 14.651], [6.77, 2.671, 17.994], [2.82, 4.193, 18.358], [2.737, 0.949, 18.224], [0.596, 8.038, 17.526], [7.022, 7.716, 22.209], [5.772, 9.484, 18.05], [2.886, 2.474, 21.927], [6.676, 0.515, 20.04], [4.11, 7.514, 19.721], [6.616, 5.504, 17.892], [0.361, 2.464, 21.729], [5.42, 2.437, 19.58], [8.14, 5.967, 21.917], [4.44, 5.573, 14.045], [5.607, 2.48, 21.727], [7.023, 0.721, 22.209], [2.886, 9.472, 21.915], [7.888, 9.469, 19.106], [5.649, 0.723, 23.676], [4.827, 9.44, 19.8], [0.473, 9.511, 19.46], [8.46, 7.714, 23.736], [6.032, 1.405, 15.835], [8.135, 2.473, 21.922], [3.209, 7.725, 23.734], [9.435, 8.073, 19.676], [4.356, 2.473, 23.313], [1.474, 7.707, 20.064], [1.77, 0.721, 22.209], [0.704, 0.172, 17.706], [3.209, 0.72, 23.734], [4.736, 9.708, 14.559], [0.358, 9.472, 21.723], [5.65, 7.722, 23.68], [5.506, 6.026, 19.582], [9.6, 7.225, 16.487], [3.209, 4.225, 23.744], [4.358, 5.972, 23.313], [10.468, 6.27, 19.614], [5.609, 9.467, 21.72], [2.892, 9.47, 18.695], [7.99, 0.352, 17.198], [6.873, 4.214, 20.102], [0.365, 5.967, 21.73], [4.276, 2.766, 14.082], [0.4, 0.716, 23.683], [8.132, 9.469, 21.927], [6.174, 6.28, 13.389], [3.133, 8.06, 16.255], [7.158, 5.151, 14.68], [8.071, 8.291, 17.35], [2.579, 4.014, 14.157], [2.738, 0.622, 16.139], [5.928, 1.472, 13.767], [9.262, 5.859, 17.959], [5.271, 5.213, 16.238], [9.411, 2.62, 18.175], [7.445, 10.271, 14.282], [9.387, 4.994, 12.2], [9.603, 4.377, 19.999], [0.612, 2.981, 14.703], [6.513, 4.71, 12.06], [9.934, 5.648, 15.282], [4.371, 4.297, 19.738], [4.994, 2.46, 11.48], [6.533, 9.177, 16.062], [9.1, 4.07, 14.148], [10.475, 1.513, 16.303], [1.486, 2.621, 17.936], [4.065, 2.518, 18.009], [2.812, 9.515, 14.97]]}, "run_times": ["melt and quench of 2 cells with the learned potential PET-MAD, 64 runs (168 atoms): 2,161 to 6,933 s each on 4 vCPUs (AMD EPYC, Intel Xeon).", "r²SCAN relaxation, 127 runs (168 atoms): 713 to 6,654 s each on 16 vCPUs (AMD EPYC, Intel Xeon).", "HSE06 single point, 4 runs (168 atoms): 959 to 1,657 s each on 16 vCPUs (AMD EPYC, Intel Xeon).", "r²SCAN relaxation, with no result as it passed its time limit: 21,604 s on 16 vCPUs (Intel Xeon)."]}